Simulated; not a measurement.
{"formula": "Mg4In2Sn3", "space_group": "P-1", "property": "relaxed structure and formation energy", "method": {"name": "r²SCAN", "program": "dft", "known_error": "On alloys and other crystals with few anions or none in our tests, it missed measured formation enthalpies by 0.05 eV per atom and volumes by 1.5% on average. Its competing phases and elements may have used any of our builds. Put on one zero, their energies agreed within 0.13 meV per atom in nine of ten, but about one magnetic run in fifty ended in another state."}, "notes": ["The values with spin–orbit coupling rest on a further run, with no atom moved. All the others leave it out.", "The hull is built from a list of measured and predicted phases of these elements, in the same method. Most of those were relaxed by a learned potential and then loosely by DFT, which in a few left the potential's cell as it was.", "The states at the Fermi level are averaged over about 0.1 eV.", "A label such as Mg1 counts that element's sites, in the structure's order.", "The crystal's structure is within 0.1 Å of space group C2/m.", "The formation energy is relative to hcp Mg, tetragonal In and grey Sn.", "Our list of phases has no other structure of this formula, so none was compared.", "r²SCAN puts grey tin, the reference for Sn, about 0.1 eV per atom too far below white tin, the metal (against the real difference in Mehl et al., arXiv:2010.07168). So a metal's formation energy can be about 0.1 eV too high for each Sn atom, as our fit to measured intermetallics also finds, with a wide scatter. That changes its energy above the hull only where elemental Sn is a competing phase."], "values": {"formation_energy_eV_per_atom": -0.058, "energy_above_hull_meV_per_atom": 115, "cohesive_energy_eV_per_atom": 2.44, "band_gap_eV": 0.0, "states_at_fermi_level_per_eV_per_atom": 0.38, "unenhanced_sommerfeld_coefficient_mJ_per_K2_per_mol_of_atoms": 0.9, "density_g_per_cm3": 5.31, "volume_Å3_per_atom": 23.73, "magnetic_order": "none", "formation_energy_with_spin_orbit_eV_per_atom": -0.058, "band_gap_with_spin_orbit_eV": 0.0, "states_at_fermi_level_with_spin_orbit_per_eV_per_atom": 0.38, "dimensions_of_bonding": 3, "is_polar": false, "nearest_neighbours_Å": {"Mg–In": 3.11, "Mg–Sn": 3.11}, "neighbours": {"Mg1": "6 Sn at 3.11 to 3.36 Å, 3 In (2 at 3.13 and 1 at 3.30 Å) and 3 Mg (1 at 3.30, 1 at 3.31 and 1 at 3.35 Å)", "Mg2": "4 In (2 at 3.11, 1 at 3.18 and 1 at 3.22 Å), 4 Sn (2 at 3.11, 1 at 3.19 and 1 at 3.25 Å) and 4 Mg (2 at 3.30 and 2 at 3.31 Å) [cuboctahedron]", "In": "7 Mg at 3.11 to 3.30 Å and 5 Sn at 3.24 to 3.55 Å [cuboctahedron]", "Sn1": "8 Mg (4 at 3.11, 2 at 3.25 and 2 at 3.31 Å) and 4 In at 3.24 Å [cuboctahedron]", "Sn2": "6 Mg at 3.11 to 3.36 Å, 3 In (1 at 3.26, 1 at 3.27 and 1 at 3.55 Å) and 3 Sn at 3.27 Å [cuboctahedron]"}, "lowest_mixture_of_other_formulas": [{"formula": "Mg2Sn", "space_group": "Fm-3m", "share_of_atoms": 0.667, "formation_energy_eV_per_atom": -0.26, "structure_is_from": "the Materials Project"}, {"formula": "In", "share_of_atoms": 0.222}, {"formula": "Sn", "share_of_atoms": 0.111}], "energy_above_that_mixture_meV_per_atom": 115}, "structure": {"cell": {"a": 4.456, "b": 5.433, "c": 9.963, "alpha": 77.19, "beta": 89.87, "gamma": 65.85}, "sites": [["Mg", "2i", 0.0066, 0.986, 0.3338], ["Mg", "2i", 0.3359, 0.3277, 0.1108], ["In", "2i", 0.3348, 0.3318, 0.787], ["Sn", "1a", 0, 0, 0], ["Sn", "2i", 0.3323, 0.3347, 0.4301]], "relaxed_in": "r²SCAN", "before_relaxation": {"source": "a calculated one from the Alexandria database", "space_group": "P-1", "cell": {"a": 4.56, "b": 5.502, "c": 9.833, "alpha": 77.49, "beta": 89.58, "gamma": 65.91}, "sites": [["Mg", "2i", 0.003, 0.9861, 0.3334], ["Mg", "2i", 0.3325, 0.3296, 0.1122], ["In", "2i", 0.3379, 0.3345, 0.7852], ["Sn", "1a", 0, 0, 0], ["Sn", "2i", 0.3309, 0.3247, 0.4381]]}}, "notes_on_the_results": {"notes": ["DFT reaches this structure both by itself and after a learned potential has taken the relaxation's first steps. No distortion of lower symmetry was looked for, except any that an order of spins or orbitals brings, so the crystal may be unstable against one.", "No lower state came from starting with parallel or opposed spins."]}, "run_times": {"relaxation_and_ground_state": ["The learned potential PET-MAD, first guess at the structure, which DFT may not use (9 atoms): 12 s on 4 vCPUs (Intel Xeon).", "r²SCAN single point, 2 runs (9 atoms, spin-polarised): 18 s (48 k-points) and 20 s (60 k-points) on 4 vCPUs (AMD EPYC).", "r²SCAN single point, 9 runs (light settings): from 6 s (9 atoms, 168 k-points) to 18 s (18 atoms, 84 k-points, spin-polarised) on 16 vCPUs (AMD EPYC), summing to 1.9 min.", "r²SCAN relaxation, 5 runs (9 atoms): from 15 s (80 k-points, 9 steps) to 47 s (495 k-points, 8 steps) on 16 vCPUs, summing to 2.2 min.", "r²SCAN single point with band energies (9 atoms, 224 k-points, bands at 574 k-points): 20 s on 16 vCPUs (AMD EPYC).", "r²SCAN single point with density of states (9 atoms, 126 k-points, 1,008-point k-mesh for the density of states): 14 s on 16 vCPUs (AMD EPYC).", "r²SCAN+SOC single point with density of states (9 atoms, 126 k-points, 1,008-point k-mesh for the density of states): 53 s on 16 vCPUs (AMD EPYC).", "Together these used 92 vCPU-minutes."]}}